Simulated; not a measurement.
{"formula": "KAg2F3", "space_group": "Cmc2_1", "property": "Bader charges", "method": {"name": "r²SCAN, with Bader's analysis of the density", "program": "our DFT code", "known_error": "In our tests on over 100 crystals, our DFT code's and VASP's mean charges of an element differed by 0.01 e in the median, and by about 0.3 e at most, in perchlorates, where our DFT code's match a calculation with all the electrons."}, "notes": ["A Bader charge is not an oxidation state: in a salt it's usually smaller, and in an alloy it also counts how the atoms share the space.", "Our own script averages the atoms' charges, and gives any maximum of the density on a bond between two like atoms of a non-metal or metalloid to those atoms.", "The remaining notes are on the crystal's structure and ground state.", "r²SCAN puts Cu's and Ag's filled d levels too high, so such a compound's gap is typically 1 to 2 eV too narrow, and can close."], "caution": "The crystal's structure or ground state is in some doubt; see the notes after the results.", "structure": {"cell": {"a": 12.104, "b": 5.411, "c": 5.786}, "sites": [["K", "4a", 0, 0.1655, 0], ["Ag", "8b", 0.1868, 0.3711, 0.4984], ["F", "4a", 0, 0.3467, 0.4963], ["F", "8b", 0.1685, 0.0011, 0.749]], "relaxed_in": "r²SCAN", "starting_structure": "a calculated one from the Alexandria database"}, "values": {"mean_charges_e": {"K": 0.88, "Ag": 0.71, "F": -0.77}, "mean_basin_volumes_Å3": {"K": 17.7, "Ag": 18.7, "F": 13.2}}, "ground_state": {"method": "r²SCAN", "program": "our DFT code", "energy_above_hull_meV_per_atom": 42, "magnetic_order": "none"}, "notes_on_the_results": {"notes": ["The remaining notes are on the crystal's structure and ground state.", "The crystal's relaxation moved far from the starting structure.", "The crystal's structure is within 0.1 Å of space group Cmcm."]}, "run_times": {"this_property": ["Our DFT code, r²SCAN single point with Bader charges (12 atoms, 200 k-points): 43 s on 4 vCPUs (Intel Xeon)."]}}